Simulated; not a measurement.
{"defect": "a dangling bond on As, backed by two Ga and one As", "passivant": "NH₂", "place": "1.2 Å into the GaAs from interface 2, the lower As-terminated (001) face of GaAs under Al₂O₃", "stack": "Al₂O₃ on As-terminated GaAs(001)", "series": ["one dangling bond's passivants (at H108, a dangling bond on As, backed by two Ga and one As) in a stack of Al₂O₃ on As-terminated GaAs(001), by the passivant", "NH₂ on the dangling bonds in a stack of Al₂O₃ on As-terminated GaAs(001)"], "model": "The clean cell has 242 atoms and is 11.3 × 11.3 Å in the plane. It repeats 19 Å of GaAs and 12 Å of amorphous Al₂O₃, with no vacuum. The cell is a periodic stack of 19 Å of GaAs(001), at its own r²SCAN lattice in the plane, and 12 Å of amorphous Al₂O₃, of about 3.1 g/cm³. The channel's two faces have 12 As–Al and 4 As–H bonds, and 4 As–As between their own atoms. The film has just enough oxygen to close every shell. The learned potentials NEP89 and PET-MAD melted the film and cooled it over about 110 ps, with restraints that kept the faces' chosen bonds, the layers and a small dipole, and kept it from crystallising. It was chosen from several such quenches for a clean gap and a weak field in the channel, in r²SCAN. r²SCAN made and undid 24 defects in it, to let it settle, and relaxed its atoms and its period. A real interface has many local structures, and this is only one model. Its faces' As was allowed to bond to the film's metal but not to O, which sets a large dipole. Eight As atoms there are threefold. In HSE06 the film's bands, and probably its defects' levels with them, lie 1.0 eV lower against the channel than on a cation-terminated (001) face, and the barrier for electrons is 0.4 eV in place of 1.4. Measured barriers are nearer the latter.", "method": "Plane-wave PAW DFT in our DFT code, with waves that fade out about a cutoff of 510 eV and end at 561, the one k-point (¼, ¼, ¼) and 0.01 eV of Gaussian smearing. The meta-GGA r²SCAN and the screened hybrid HSE06 each relaxed all the atoms, at a fixed lattice. The learned potential PET-MAD, which knows no charge, relaxed 12 starts of the bare defect and 62 with the passivant, and proposed their forms. Rough neutral single points, and then the relaxed states' orbitals, suggested which charges could be stable with the Fermi level between about -1.6 and 1.8 eV on HSE06's scale below. No charge past ±4 was tried, nor past ±2 in a cell that differs from the clean one only by an O atom or an added H. r²SCAN relaxed the likeliest forms, and any that were built by rule, with the charge +1, 0 or −1 when bare and +2, +1, 0, −1 or −2 with the passivant. In each charge that the passivated one held, it also relaxed any new form among the lowest two that another learned potential found from those forms and 32 or more distortions. For the passivated defect that search had two rounds, whose starts and forms are counted together, repeats included. The second had more and other distortions, and handed up to twice as many forms to r²SCAN. HSE06 relaxed the lowest of them, and further starts. Each charge's lowest state was then solved again with a free spin and a search for lower electronic states. A charge counts only if it stays at the defect, and its periodic images are removed by this study's own solution of Komsa and Pasquarello's model for layered dielectrics. The single points are only of the charges that HSE06 holds. So small a cell can't show a shallow level. A layer's band edges are calculated apart, in the same functional on a k-mesh, and lined up by the potential at its inner atoms. They are the bulk material's, and lack a thin layer's confinement, though a monolayer's are those of the lone sheet. A crystal's have r²SCAN's shift from spin–orbit coupling, which nothing else has, and a glass's lie in the tails of its bands. No energy has vibrations or temperature.", "known_errors": "Against 10 measured activation energies of H₂'s reaction with dangling bonds and of the H's loss, with zero-point terms, HSE06 was 0.35 eV off on average (16% of their size). That missed our marks, but beat predicting no change between like cases. The others' mean misses were: HISS 0.36 eV (17%), r²SCAN 0.39 eV (18%). At the Si and Ge of a channel, its barriers counted from H₂ in the gas were on average 0.33 eV too low (21%), and its energies to free an H atom 0.48 eV too high (18%). Some of the measured barriers count from H₂ dissolved in the oxide, which could move that first error by 0.1 eV (6%) either way. Those are all in Si, SiGe, SiC or SiO₂, and no other material's, passivant's or step's energy was checked. r²SCAN's anharmonic X–H stretches were on average 2.6% from 12 measured ones, some of them on free surfaces. That failed our check, as it did no better between like cases than predicting no change. Against 10 measured levels of dangling bonds at Si and SiC under SiO₂, HSE06 was 0.58 eV off on average (28% of the gap). That failed our check, as it did no better between like cases than predicting no change. On Si its +1/0 levels were on average 0.31 eV too low (28%), and its 0/−1 levels 0.13 eV too high (12%). On SiC those of a C adatom over a second-layer C, which may not be the measured centre, were 2.01 eV too high (62%). Against 46 measured levels of main-group defects in bulk crystals, placed in the middle of such stacks' channels, HSE06 gave a value for 43, and was 0.13 eV off on average (7% of the gap). That missed our marks, but beat predicting no change between like cases. Against 24 measured levels of transition metals placed likewise, HSE06 was 0.18 eV off on average (13% of the gap). That passed our check. Against 9 measured levels in insulators, which are less surely assigned, HSE06 gave a value for 7, and was 0.54 eV off on average (8% of the insulator's calculated gap), mostly too low. That missed our marks, but beat predicting no change between like cases. Against 36 measured valence offsets at insulators, HSE06 was 0.73 eV off on average (36% of their size), mostly too low. That missed our marks, but beat predicting no change between like cases. HSE06's isotropic hyperfine couplings were a median of 22% from 9 measured ones. That missed our marks, but beat predicting no change between like cases. This stack's HSE06 barrier for holes from GaAs into amorphous Al₂O₃, as a mean over its interfaces, is 1.01 eV (36%) over the median of 3 laboratories' measurements, which span 0.7 eV. This stack's HSE06 barrier for electrons from the valence edge of GaAs into amorphous Al₂O₃, as a mean over its interfaces, is 1.87 eV (54%) under the median of 2 laboratories' measurements. A 4×4 k-mesh moved r²SCAN's formation energies of seven defects by up to 0.03 eV (about 1%) in a stack on Si that is 12 Å wide, and a Si vacancy's by 0.18 eV (about 5%) in one of 11 Å. The search for forms had one round unless the method says two, and it can miss a lower one, above all in a glass. After one round, a harder search put some charge over 0.1 eV lower in r²SCAN in 18 of 70 random defects, by 0.55 eV on average (19% of those formation energies) and up to 1.3. After two, a third round did so in 8 of 50 others, by 0.47 eV on average (23% of those formation energies) and up to 1.0. A state with fewer than two unpaired electrons had our DFT code's light search for lower electronic states, and its standard one lowered none of 180 such states. In 139 defects, VASP's r²SCAN levels on the same structures differed by 0.02 eV on average (0.8% of the first layer's HSE06 gap). In 73 cases drawn at random, a wider search from another seed found a passivated form over 0.1 eV lower in r²SCAN for 21, by up to 3.44 eV (74% of its binding energy). In 69 cases, VASP's r²SCAN binding energy on the same structures differed by 0.03 eV on average (0.5%).", "notes": ["The stack was built round an H atom at this site, so a larger passivant may have less room than one that was there as the insulator grew.", "In each charge the search preferred forms in which the passivant stays as a cap on that atom. One with other bonds can be lower.", "In HSE06 the passivant isn't only a cap, as it also bonds to other atoms: in charge 0, Ga13; in charge −1 and −2, Al179. Such a charge's energies aren't those of one bond.", "Bare: None of the other charges that were tried gave HSE06 a deep level in that range. This cell can't show a shallow level.", "With the passivant: In charge 0 the atoms ended in different forms in HSE06 and r²SCAN, so part of their difference is one of structure.", "With the passivant: At a level outside the gap of GaAs, one of the two charges would in time give its carrier to those bands. It stays at the defect here, since this thin cell's gap is wider or its own atoms hold it."], "conventions": "Edges, levels and orbitals count from each functional's own valence edge of GaAs, where that layer comes nearest to the bare defect. A built-in field makes that edge vary with depth, which moves any energy that changes the charge. A binding energy is what it takes to remove the passivant, and a reaction energy is negative where passivation gives energy off. An energy at an edge or at mid-gap has the Fermi level there in GaAs, and each defect in its lowest held charge. Atoms keep their numbers in the clean stack, added ones follow those, and z runs across the layers. Each near atom is at its periodic image nearest the defect, so a bond may cross the cell's edge. An IAO charge is an atom's charge in our DFT code's intrinsic atomic orbitals.", "band_edges_eV": {"HSE06": {"GaAs": {"valence": 0.0, "conduction": 1.25}, "amorphous Al₂O₃": {"valence": -3.65, "conduction": 1.79}}, "HISS": {"GaAs": {"valence": 0.0, "conduction": 1.62}, "amorphous Al₂O₃": {"valence": -4.22, "conduction": 2.28}}, "TASK": {"GaAs": {"valence": 0.0, "conduction": 1.56}, "amorphous Al₂O₃": {"valence": -3.36, "conduction": 2.75}}, "r²SCAN": {"GaAs": {"valence": 0.0, "conduction": 0.85}, "amorphous Al₂O₃": {"valence": -3.06, "conduction": 1.32}}, "G₀W₀ from HSE06, in the bulk crystal, on HSE06's scale, with no like correction to the defect's levels": {"known_error": "G₀W₀'s edges aren't shown to be better than the hybrids'. It has no vertex terms or vibrations, its gap of Si is 1.41 eV, or 26% over the 1.12 measured at room temperature, and a start from r²SCAN made seven crystals' gaps 6 to 15% narrower.", "GaAs": {"valence": -0.58, "conduction": 0.91}}}, "binding_energy_eV": {"against a free NH₂ radical": {"with both in charge −1": {"HSE06": 1.12, "HISS": 1.24, "r²SCAN": 1.26}, "at the valence edge": {"HSE06": 2.41, "HISS": 2.61, "r²SCAN": 2.21}, "at mid-gap": {"HSE06": 1.79, "HISS": 1.8, "r²SCAN": 1.79}, "at the conduction edge": {"HSE06": 1.16, "HISS": 1.35, "r²SCAN": 1.36}}}, "reaction_energy_at_mid-gap_eV": {"exchanging atoms with N₂ molecules and H₂ molecules": {"HSE06": -0.31, "HISS": -0.45, "r²SCAN": -0.3}, "from NH₃, giving off 1/2 H₂": {"HSE06": 0.8, "HISS": 0.78, "r²SCAN": 0.69}}, "effect on the gap of GaAs": {"bare, it has the charge −1 across the gap, as a fixed charge or an ionised acceptor; with the passivant, it is neutral across the gap": ["HSE06", "r²SCAN"], "bare, it has the charge −1 across the gap, as a fixed charge or an ionised acceptor; with the passivant, it has a deep level in the gap": ["HISS", "TASK"]}, "lowest_held_charges_as_the_Fermi_level_rises_through_that_gap": {"bare": {"HSE06": ["−1"], "HISS": ["−1"], "TASK": ["−1"], "r²SCAN": ["−1"]}, "passivated": {"HSE06": ["0"], "HISS": ["0", "−1", "−2"], "TASK": ["0", "−2"], "r²SCAN": ["0"]}}, "charge_transition_levels_eV": {"bare": "No deep level was found.", "passivated": {"0/−1": {"HSE06": 1.29, "HISS": 1.37, "TASK": 1.51, "r²SCAN": 0.95}, "−1/−2": {"HSE06": 1.33, "HISS": 1.51, "TASK": 1.26, "r²SCAN": 1.09}}}, "agreement_of_the_functionals": {"spread_of_the_binding_energy_at_mid-gap": "0.01 eV, or 1% of HSE06's binding energy", "all_give_the_reaction_with_the_elements_one_sign": true}, "bare_at_mid-gap_in_HSE06": [{"charge": "−1", "net_spin_moment_mu_B": 0, "atoms": [{"atom": "As5", "bonds_angstrom": {"Ga14": 2.481, "As4": 2.483, "Ga13": 2.541}, "bond_angles_degrees": [98.6, 102.3, 107.4], "iao_charge": -0.1, "iao_charge_in_the_clean_stack": 0.18}], "largest_move_of_a_host_atom_angstrom": {"within 5 Å": 0.51, "beyond": 0.1}, "included_correction_for_periodic_images_eV": 0.05}], "passivated_in_HSE06": [{"charge": "0", "net_spin_moment_mu_B": 0, "atoms": [{"atom": "N243", "bonds_angstrom": {"H245": 1.021, "H244": 1.042, "As5": 1.916, "Ga13": 2.033}, "bond_angles_degrees": [103.8, 105.0, 107.0, 108.3, 108.3, 122.9], "iao_charge": -0.7}, {"atom": "H244", "bonds_angstrom": {"N243": 1.042}, "iao_charge": 0.3}, {"atom": "H245", "bonds_angstrom": {"N243": 1.021}, "iao_charge": 0.3}, {"atom": "As5", "bonds_angstrom": {"N243": 1.916, "As4": 2.448, "Ga14": 2.457, "Al211": 2.708}, "bond_angles_degrees": [89.1, 109.3, 109.4, 110.4, 118.3, 119.7], "iao_charge": 0.3, "iao_charge_in_the_clean_stack": 0.18}, {"atom": "Ga13", "bonds_angstrom": {"N243": 2.033, "As2": 2.445, "As21": 2.469, "As18": 2.499}, "bond_angles_degrees": [100.1, 101.8, 102.9, 109.3, 110.7, 131.2], "iao_charge": 0.27, "iao_charge_in_the_clean_stack": 0.09}], "new_bonds_angstrom": {"As5–Al211": 2.71, "As5–N243": 1.92, "Ga13–N243": 2.03, "N243–H244": 1.04, "N243–H245": 1.02}, "broken_bonds_angstrom": {"As5–Ga13": 3.47}, "largest_move_of_a_host_atom_angstrom": {"within 5 Å": 0.89, "beyond": 0.15}, "included_correction_for_periodic_images_eV": 0.0, "near_atoms_angstrom": {"N243": [-0.24, 0.31, 0.2], "H244": [0.71, 0.75, 0.25], "H245": [-0.56, 0.53, -0.74], "As5": [0.09, -1.58, 0.3], "Ga13": [-1.47, 1.28, 1.49], "O130": [-0.62, 0.76, -2.62], "Al179": [0.04, -1.05, -3.02], "O240": [1.85, -1.2, -2.53], "Ga14": [1.8, -2.01, 2.01], "O235": [-1.75, -1.37, -2.59], "As6": [2.76, 2.02, -0.13], "As4": [-2.04, -2.77, 0.46], "Al211": [1.7, -2.76, -1.54], "Al153": [-0.06, 2.4, -2.91], "As21": [0.2, 2.54, 2.81], "Al209": [-2.45, 0.24, -2.9], "As2": [-3.28, 2.05, 0.05], "O198": [0.08, -3.04, -2.53], "As18": [-2.65, -0.34, 2.98], "Al224": [-2.02, -3.01, -1.95], "Ga16": [1.73, 3.85, 1.21], "O143": [-1.17, 3.68, -2.2], "As23": [0.26, -3.38, 3.28], "Ga15": [-1.01, -4.7, 1.66]}}, {"charge": "−1", "net_spin_moment_mu_B": 1, "atoms": [{"atom": "N243", "bonds_angstrom": {"H245": 1.02, "H244": 1.032, "As5": 1.908, "Al179": 2.008}, "bond_angles_degrees": [93.9, 102.3, 102.9, 104.0, 112.1, 135.7], "iao_charge": -0.76}, {"atom": "H244", "bonds_angstrom": {"N243": 1.032}, "iao_charge": 0.3}, {"atom": "H245", "bonds_angstrom": {"N243": 1.02}, "iao_charge": 0.32}, {"atom": "As5", "bonds_angstrom": {"N243": 1.908, "As4": 2.441, "Ga14": 2.507, "Ga13": 2.536}, "bond_angles_degrees": [101.9, 102.1, 107.2, 108.3, 109.5, 126.7], "iao_charge": 0.4, "iao_charge_in_the_clean_stack": 0.18}, {"atom": "As1", "bonds_angstrom": {"Ga10": 2.42, "Al162": 2.462, "Ga9": 2.557}, "bond_angles_degrees": [104.1, 107.8, 139.8], "iao_charge": -0.2, "iao_charge_in_the_clean_stack": -0.12}, {"atom": "O130", "bonds_angstrom": {"Al153": 1.717, "Al209": 1.784}, "bond_angles_degrees": [136.0], "iao_charge": -0.92, "iao_charge_in_the_clean_stack": -0.89}, {"atom": "Al179", "bonds_angstrom": {"O200": 1.742, "O235": 1.883, "O198": 1.929, "O240": 1.954, "N243": 2.008}, "iao_charge": 1.25, "iao_charge_in_the_clean_stack": 1.29}, {"atom": "O172", "bonds_angstrom": {"Al128": 1.697, "Al191": 1.751}, "bond_angles_degrees": [164.2], "iao_charge": -0.95, "iao_charge_in_the_clean_stack": -0.91}], "new_bonds_angstrom": {"As5–N243": 1.91, "Al179–N243": 2.01, "N243–H244": 1.03, "N243–H245": 1.02}, "broken_bonds_angstrom": {"O130–Al179": 2.35, "O172–Al190": 2.74}, "largest_move_of_a_host_atom_angstrom": {"within 5 Å": 0.31, "beyond": 0.39}, "hirshfeld_spins": {"As1": 0.32, "As8": 0.17, "Al211": 0.07}, "hyperfine_couplings_MHz": [{"atom": "As8", "isotope": "As-75", "isotropic": 1068.4, "principal_values": [1020.9, 1030.6, 1153.8]}, {"atom": "As1", "isotope": "As-75", "isotropic": 586.4, "principal_values": [474.3, 478.0, 806.9]}, {"atom": "As7", "isotope": "As-75", "isotropic": 246.9, "principal_values": [242.6, 246.0, 252.0]}, {"atom": "Al211", "isotope": "Al-27", "isotropic": 152.3, "principal_values": [145.7, 146.8, 164.5]}], "localised_orbitals": [{"eV": 0.96, "spin": "up", "filling": 1.0, "share_on_the_near_atoms": 0.39, "largest_shares": {"As1": 0.25, "As8": 0.18, "Al211": 0.07, "As7": 0.05}}], "included_correction_for_periodic_images_eV": 0.04}, {"charge": "−2", "net_spin_moment_mu_B": 0, "atoms": [{"atom": "N243", "bonds_angstrom": {"H245": 1.02, "H244": 1.031, "As5": 1.906, "Al179": 1.999}, "bond_angles_degrees": [95.1, 102.7, 103.0, 103.6, 112.6, 134.5], "iao_charge": -0.76}, {"atom": "H244", "bonds_angstrom": {"N243": 1.031}, "iao_charge": 0.3}, {"atom": "H245", "bonds_angstrom": {"N243": 1.02}, "iao_charge": 0.32}, {"atom": "As5", "bonds_angstrom": {"N243": 1.906, "As4": 2.444, "Ga14": 2.512, "Ga13": 2.55}, "bond_angles_degrees": [102.0, 103.3, 106.8, 108.7, 110.2, 124.7], "iao_charge": 0.39, "iao_charge_in_the_clean_stack": 0.18}, {"atom": "As1", "bonds_angstrom": {"Ga10": 2.417, "Al162": 2.454, "Ga9": 2.54}, "bond_angles_degrees": [100.9, 102.6, 137.4], "iao_charge": -0.33, "iao_charge_in_the_clean_stack": -0.12}, {"atom": "As8", "bonds_angstrom": {"Al211": 2.358, "Ga14": 2.414, "Ga11": 2.463}, "bond_angles_degrees": [97.4, 100.4, 120.4], "iao_charge": -0.29, "iao_charge_in_the_clean_stack": -0.07}, {"atom": "O130", "bonds_angstrom": {"Al153": 1.711, "Al209": 1.8}, "bond_angles_degrees": [138.4], "iao_charge": -0.93, "iao_charge_in_the_clean_stack": -0.89}, {"atom": "Al179", "bonds_angstrom": {"O200": 1.745, "O235": 1.884, "O240": 1.925, "O198": 1.93, "N243": 1.999}, "iao_charge": 1.25, "iao_charge_in_the_clean_stack": 1.29}], "new_bonds_angstrom": {"As5–N243": 1.91, "O158–Al231": 2.03, "Al179–N243": 2.0, "N243–H244": 1.03, "N243–H245": 1.02}, "broken_bonds_angstrom": {"As1–As8": 3.71, "O130–Al179": 2.39, "O148–Al163": 2.61, "O172–Al190": 2.94}, "largest_move_of_a_host_atom_angstrom": {"within 5 Å": 1.25, "beyond": 0.47}, "localised_orbitals": [{"eV": 0.88, "spin": "both", "filling": 1.0, "share_on_the_near_atoms": 0.38, "largest_shares": {"As2": 0.27, "As1": 0.24, "Al162": 0.05, "As8": 0.04}}], "included_correction_for_periodic_images_eV": 0.16}], "hydrogen's_vibrations_in_r²SCAN": {"charge": "0", "stretches_with_only_that_bond's_atoms_moving_per_cm": [{"bond": "N243–H245", "length_angstrom": 1.02, "with_H": {"harmonic": 3387, "anharmonic_fundamental": 3212}, "with_D": {"harmonic": 2475, "anharmonic_fundamental": 2381}}]}, "higher_forms_with_the_passivant": {"charge 0": {"r²SCAN": [{"eV_higher": 0.3, "net_spin_moment_mu_B": 0, "new_bonds_angstrom": {"As5–N243": 1.93, "Al211–N243": 2.16, "N243–H244": 1.04, "N243–H245": 1.03}}]}}, "charges_tried_and_not_held_with_the_passivant": {"r²SCAN": {"+2": "a hole lay in the stack's own filled states, wholly or in part", "+1": "the charge or a change of bonds went elsewhere in the stack"}}, "run_times": ["r²SCAN relaxation in our DFT code, 5 runs (241 to 242 atoms): 146 to 766 s each on 16 vCPUs (AMD EPYC, Intel Xeon).", "search of the defect's forms with the learned potential PET-MAD, 3 runs (241 to 244 atoms): 129 to 312 s each on 16 vCPUs (Intel Xeon).", "r²SCAN single point with a search for lower states in our DFT code, 2 runs (241 to 242 atoms): 100 to 229 s each on 32 vCPUs (AMD EPYC, AMD EPYC 9755).", "r²SCAN rough single points on the proposed forms in our DFT code, 3 runs (241 to 244 atoms): 93 to 140 s each on 16 vCPUs (AMD EPYC).", "r²SCAN relaxation in our DFT code, 18 runs (241 to 244 atoms): 14 to 33 s each on one H100.", "HSE06 relaxation in our DFT code (242 atoms): 32 s on one H200.", "HSE06 single point with a search for lower states in our DFT code (242 atoms): 48 s on one H200.", "HSE06 relaxation in our DFT code, 2 runs (241 atoms): 460 to 2,180 s each on 32 vCPUs (AMD EPYC 9755, Intel Xeon).", "HSE06 relaxation in our DFT code, 6 runs (241 to 244 atoms): 22 to 38 s each on one H100.", "HSE06 single point with a search for lower states in our DFT code (241 atoms): 1,109 s on 32 vCPUs (Intel Xeon).", "HISS single point with a search for lower states in our DFT code, 4 runs (241 to 244 atoms): 62 to 63 s each on one H100.", "HISS single point with a search for lower states in our DFT code (242 atoms): 74 s on one H200.", "TASK single point with a search for lower states in our DFT code, 4 runs (241 to 244 atoms): 14 to 18 s each on one H100.", "TASK single point with a search for lower states in our DFT code (242 atoms): 99 s on 32 vCPUs (AMD EPYC).", "relaxations with a learned potential, and not DFT, 6 runs (244 atoms): 9 to 21 s each on one shared H100.", "r²SCAN single point with a search for lower states in our DFT code, 3 runs (244 atoms): 14 to 18 s each on one H100.", "HSE06 single point with a search for lower states in our DFT code, 3 runs (244 atoms): 47 to 52 s each on one H100.", "r²SCAN displacements of hydrogen in our DFT code (244 atoms): 642 s on 16 vCPUs (AMD EPYC 9755)."]}